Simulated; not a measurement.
{"formula": "Y2Hf2O5Se2", "space_group": "I4/mmm", "property": "point defect", "of": {"defect": "interstitial H"}, "method": {"name": "HSE06 supercell at one k-point, with the atoms held where r²SCAN left them after a search in PBEsol, and corrected for its size", "program": "VASP 6.6.1, with our DFT code for the band gap and the permittivities, and pydefect 0.10.1 for the correction", "known_error": "Hydrogen's levels were 0.09 eV from measured ones on average in eight semiconductors, though in wide gaps it came out deep where a shallow state is also seen."}, "notes": ["Charges from +1 to −1 were calculated, in a supercell of 99 atoms whose images lie 11.8 Å apart. There, at one mean-value k-point, away from Γ, VASP relaxed eleven defect structures with PBEsol, and then, with r²SCAN, the best at each charge that the defect held. A relaxation stops, often at its first step in the second functional, once it is predicted to gain under 4 meV more in the first or 8 meV in the second, and that gain is counted. One that runs out of steps may have up to 50 meV left. The size correction (after Kumagai and Oba) uses a static permittivity of 13.2 to 16.7 by axis.", "Only its likeliest places were calculated, so a lower one may have been missed. Only the nearest neighbours are listed, so longer bonds may be left out.", "The remaining notes are on the crystal's structure and ground state.", "The gap in r²SCAN is typically 20 to 30% too narrow, by our tests.", "With spin–orbit coupling a gap in r²SCAN is usually too narrow, so it needn't be nearer the real one than the gap without."], "caution": "Some of these results are doubtful; see the notes after them.", "structure": {"cell": {"a": 3.944, "c": 24.362}, "sites": [["Y", "4e", 0, 0, 0.3343], ["Hf", "4e", 0, 0, 0.0796], ["O", "2a", 0, 0, 0], ["O", "8g", 0, 0.5, 0.1031], ["Se", "4e", 0, 0, 0.2065]], "relaxed_in": "r²SCAN", "starting_structure": "a calculated one, made by putting other elements into a structure from the Materials Project or the Crystallography Open Database and relaxing it with the learned potential PET-OMat"}, "values": {"host_band_gap_eV": 3.1, "stable_charges": [1, -1], "transition_levels": [{"charges": "+1/-1", "above_valence_band_eV": 1.29, "below_conduction_band_eV": 1.81}]}, "ground_state": {"method": "r²SCAN", "program": "our DFT code", "energy_above_hull_meV_per_atom": 35, "magnetic_order": "none"}, "notes_on_the_results": {"notes": ["VASP then ran HSE06 on three of the defect's structures and on the perfect cell, with the atoms held. Those are the states that were stable in r²SCAN or might become so, and the hybrid hasn't tested any other charge. The valence-band top is the perfect cell's highest level, moved by r²SCAN's step from its k-point to the true top, and the gap of 3.1 eV is HSE06's by our DFT code. These values leave out spin–orbit coupling, which narrows the ground state's gap by 0.14 eV.", "As the Fermi level rises through the gap, the defect's charge goes from +1 to −1. (+1/−1) lies 1.29 eV above the valence-band top and 1.81 eV below the conduction-band bottom. It takes more than one electron at once (negative U), and there the charge 0 lies 1.13 eV higher.", "Counting from the valence-band top, the study from r²SCAN's energies, in the same gap, has (+1/−1) at 1.09 eV.", "At a charge of +1, it has 1 O at 0.99 Å. At a charge of −1, it has 2 Hf at 2.12 Å and 1 O at 2.29 Å, and one O atom has moved 1.0 Å away from it.", "HSE06 often makes so wide a gap too narrow, by a few tenths of an eV or, in the widest, by over 2 eV, so levels may lie further from one edge or both than is given, and one just inside the true gap may be missed."]}, "run_times": {"this_property": ["Our DFT code, HSE06 single point (11 atoms, 49 k-points): 27 s on 16 vCPUs (AMD EPYC).", "Our DFT code, r²SCAN single point with band energies (11 atoms, 144 k-points, bands at 4 k-points): 10 s on 4 vCPUs (AMD EPYC).", "Our DFT code, r²SCAN DFPT Γ-point phonons, permittivity and Born charges with their ground state (11 atoms, 100 k-points, further k-points of its own for the field's response): 35 s on 16 vCPUs (AMD EPYC).", "pydefect, finite-size charge corrections, 17 runs: 2 to 3 s each on 4 vCPUs (AMD EPYC), summing to 45 s.", "Its runs, timed or not, include those on the perfect crystal, and the semilocal search for the defect's structures."]}}